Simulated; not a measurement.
{"material": "Hf0.5Zr0.5O2 with Ce on 6.25% of the cation sites, as a (111) film at +2% biaxial strain", "series": ["Hf0.5Zr0.5O2 with 2 X on cation sites, in a cell of 32 formula units, as a (111) film at +2% strain: the element X changes", "Hf0.5Zr0.5O2 with 2 Ce on cation sites, in a cell of 32 formula units, as a (111) film: the strain changes", "Fluorite oxides with 2 Ce on cation sites, in a cell of 32 formula units, as a (111) film at +2% strain: the host changes", "Hf0.5Zr0.5O2 with n Ce on cation sites, in a cell of 32 formula units, as a (111) film at +2% strain: the number n changes"], "method": "Plane-wave PAW DFT in our DFT code, with static nuclei, in a neutral periodic cell of 32 formula units, Hf15Zr15Ce2O64. Structures were searched with the learned potential PET-MAD, which also proposed the steps, and relaxed on r²SCAN+rVV10's forces at the k-point (¼, ¼, ¼). Values in r²SCAN, PBEsol and LDA are each relaxed again in that functional, on its own lattice, and HSE06's are single points on the r²SCAN+rVV10 structures. Energies, gaps and charges are taken on four k-points that include Γ, after a search for lower electronic states, which also tries spin in the main method, and in the others if the gap is narrow. A gap is between the last filled and the first empty level there, a defect's included. The smooth cutoff is centred at 570 eV, or 510 eV in HSE06. The film is a bulk cell with no surfaces, whose plane is held at this strain from the same composition's stress-free polar phase (positive is tensile). It can stretch and shear out of that plane. The polar phase's long axis is a, its polar and spacer layers alternate along b, and its polar axis is c. Space groups are those of the pure oxides. The starting state was tested for a plateau by relaxing its atoms further, towards 0.001 eV/Å, and then its cell if they moved, and any fall of over 0.5 meV per formula unit was kept. The reversed states and any minimum on a route weren't tested so. The cations are in one fixed quasi-random arrangement. Coordinations are Hoppe's effective ones, with their weighted bond lengths. The dopants' and vacancies' sites aren't searched again in the reversed state, so it can differ in energy. Uniform reversal is a climbing elastic band on which the rows of anions along c are held in step, as is the ions' net shift along a and b. The atoms are otherwise free. A barrier is its top over the starting state. That top wasn't tested for a second unstable direction, so a lower way may lie beside it. The polarisation is half the charge that a reversal moves along c, by Berry phases. Those phases, and the images' and the reversed state's energies, are at (¼, ¼, ¼). The steepest slope is the field along c at which the band's own path would run downhill throughout. Nothing is relaxed in a field, so it only estimates the intrinsic coercive field. Real films switch by nuclei and moving walls, at lower fields. The free path holds no atoms, and its barrier depends on the cell's size. It was searched with PET-MAD, on which its way between the saddles rests. The other methods have only the saddle that is highest in the main one.", "known_errors": ["The checks against measurements give mean differences, for r²SCAN+rVV10 unless another method is named. Our marks were set beforehand. A value's is in brackets, and changes between compositions or stresses have to be within 50% of their size, with 80% going the right way.", "The polarisation by the tetragonal route, against spontaneous ones inferred from Y-doped HfO2 films: 12% off on 3 values (mark 20%). This met our marks.", "That polarisation, against √3 times the remanent one of (111) HfO2 films with Ce, Y or Zr: 2.1 times as large on 5 values (mark 20%); the changes are 46% off; 2 of 2 go the right way. This missed our marks. A remanent value counts only the part of a film that is polar and switches.", "The steepest slope of a uniform reversal's energy against its polarisation, on the route where it's least, against the coercive fields along c of (111) HfO2 films with Ce, Y or Zr: 7.7 times as large on 5 values (mark 50%). This missed our marks. Films switch by nuclei and moving walls.", "Barriers have no measured values. Other dopants weren't checked, nor the effects of vacancies or strain.", "VASP's r²SCAN+rVV10 differs by 4% on 22 barriers (of 74 meV per formula unit on average).", "In undoped crystals, on 24 barriers (of 106 meV per formula unit on average), the differences from the RPA are 5% for r²SCAN+rVV10, 7% for r²SCAN, 5% for PBEsol, 9% for LDA and 12% for HSE06.", "The free path is searched twice, the second time harder, and the lower sound one is kept. ", "Our DFT code warns that the Berry phases' mesh is coarse, but 2×2×4 k-points changed 15 polarisations by 0.3% at most.", "Another quasi-random arrangement of the dopants changed 48 uniform barriers by 11% on average, and 37 meV per formula unit at most."], "doubts": ["Some of these results are doubtful; see the notes after them."], "starting_state": {"r²SCAN+rVV10": {"a_b_c_A": [5.315, 5.113, 5.126], "angles_deg": [91.4, 91.4, 91.3], "volume_per_cation_site_A3": 34.8, "by_element": {"Ce": {"coordination": 6.6, "bond_A": 2.274, "bader_charge_e": 2.42}, "Hf": {"coordination": 6.7, "bond_A": 2.146, "bader_charge_e": 2.73}, "Zr": {"coordination": 6.6, "bond_A": 2.155, "bader_charge_e": 2.69}, "O": {"coordination": 3.3, "bond_A": 2.156, "bader_charge_e": -1.35}}, "mean_anion_shifts_from_fluorite_A": {"tetragonal_along_a": 0.36, "polar_along_c": 0.26, "antipolar_along_c": 0.262}, "mean_stress_in_the_plane_GPa": 6.8}, "gap_eV": {"r²SCAN+rVV10": 2.3, "HSE06": 3.9}}, "uniform_reversal": {"by the tetragonal structure": {"motion": "The threefold oxygens go back through their fluorite sites, and the same layers end polar.", "barrier_meV_per_formula_unit": {"r²SCAN+rVV10": 36.2, "r²SCAN": 33.5, "PBEsol": 33.5, "LDA": 33.6, "HSE06": 33.8}, "polarisation_uC_per_cm2": {"r²SCAN+rVV10": 45.7, "r²SCAN": 43.2, "PBEsol": 46.2, "LDA": 48.6}, "steepest_slope_as_a_field_there_and_back_MV_per_cm": {"r²SCAN+rVV10": [9.8, 9.2], "r²SCAN": [8.5, 7.7], "PBEsol": [9.4, 8.8], "LDA": [10.0, 9.1]}, "reversed_state's_energy_meV_per_formula_unit": {"r²SCAN+rVV10": -4.3, "r²SCAN": -4.5, "PBEsol": -4.2, "LDA": -4.8}, "r²SCAN+rVV10": {"tetragonal_minimum": "a distorted one, in which only 50% of the Hf and Zr that could have eight bonds keep them", "polarisation_normal_to_the_film_uC_per_cm2": 26.0, "anions'_mean_travel_against_the_cations_A": 0.512, "effective_charge_of_an_anion_over_that_travel_e": -1.94, "images": {"charge_switched_uC_per_cm2": [0.0, 7.1, 15.9, 27.5, 36.5, 43.5, 44.7, 49.7, 58.0, 67.5, 76.7, 84.3, 91.3], "energy_meV_per_formula_unit": [0.0, 7.5, 25.6, 36.1, 31.6, 27.8, 25.2, 28.5, 30.5, 28.8, 17.8, 3.0, -4.3], "largest_force_left_eV_per_A": 0.03}}, "top": {"r²SCAN+rVV10": {"a_b_c_A": [5.274, 5.127, 5.123], "angles_deg": [91.2, 91.9, 91.6], "volume_per_cation_site_A3": 34.59, "by_element": {"Ce": {"coordination": 7.2, "bond_A": 2.295, "bader_charge_e": 2.42}, "Hf": {"coordination": 6.2, "bond_A": 2.124, "bader_charge_e": 2.73}, "Zr": {"coordination": 6.2, "bond_A": 2.136, "bader_charge_e": 2.69}, "O": {"coordination": 3.1, "bond_A": 2.139, "bader_charge_e": -1.35}}, "mean_anion_shifts_from_fluorite_A": {"tetragonal_along_a": 0.318, "polar_along_c": 0.101, "antipolar_along_c": 0.105}, "mean_stress_in_the_plane_GPa": 3.3}, "gap_eV": {"r²SCAN+rVV10": 2.46, "HSE06": 4.01}}}, "with the layers changing roles": {"motion": "The spacer layers turn polar as the polar ones turn into spacers. Halfway is the Pbcn structure, or the tetragonal one where the antipolar shift vanishes.", "barrier_meV_per_formula_unit": {"r²SCAN+rVV10": 66.7, "r²SCAN": 41.6, "PBEsol": 65.6, "HSE06": 29.6}, "HSE06_along_the_band": {"about": "The r²SCAN+rVV10 top is image 7, where the start is 0. HSE06 was run on each inner image whose r²SCAN+rVV10 energy over the start is positive and exceeds 80% of HSE06's at that top, and its highest counts as its top. Its own path wasn't relaxed.", "energy_by_image_meV_per_formula_unit": {"2": 17.1, "3": 27.9, "4": 28.6, "5": 23.7, "6": 21.0, "7": 24.5, "8": 29.6, "9": 28.6, "10": 17.3}}, "another_way": "In r²SCAN+rVV10 this band keeps an antipolar shift halfway, as the Pbcn structure does. A second band to the same state, begun by the tetragonal structure, has a barrier of 37.0 meV per formula unit. So this route's other values aren't for the lowest way to that state.", "polarisation_uC_per_cm2": {"r²SCAN+rVV10": 46.4, "r²SCAN": 43.9, "PBEsol": 46.9, "LDA": 49.2}, "steepest_slope_as_a_field_there_and_back_MV_per_cm": {"r²SCAN+rVV10": [13.2, 13.1], "r²SCAN": [10.1, 10.3], "PBEsol": [13.2, 13.1]}, "reversed_state's_energy_meV_per_formula_unit": {"r²SCAN+rVV10": 0.3, "r²SCAN": 0.2, "PBEsol": 0.3, "LDA": 0.4}, "no_field": "In LDA the band takes another way, or is too irregular for one.", "antipolar_shift_near_halfway_A": {"r²SCAN+rVV10": 0.31, "r²SCAN": 0.34, "PBEsol": 0.31, "LDA": 0.01}, "r²SCAN+rVV10": {"polarisation_normal_to_the_film_uC_per_cm2": 26.4, "anions'_mean_travel_against_the_cations_A": 0.519, "effective_charge_of_an_anion_over_that_travel_e": -1.94, "images": {"charge_switched_uC_per_cm2": [0.0, 7.7, 15.8, 24.4, 32.3, 39.3, 45.2, 53.1, 60.2, 68.0, 76.6, 84.9, 92.8], "energy_meV_per_formula_unit": [0.0, 9.0, 31.1, 52.0, 62.9, 66.2, 66.7, 66.9, 63.8, 52.9, 31.6, 9.5, 0.3], "largest_force_left_eV_per_A": 0.03}}, "top": {"r²SCAN+rVV10": {"a_b_c_A": [5.519, 5.069, 5.211], "angles_deg": [90.9, 88.3, 89.4], "volume_per_cation_site_A3": 36.43, "by_element": {"Ce": {"coordination": 6.1, "bond_A": 2.25, "bader_charge_e": 2.43}, "Hf": {"coordination": 5.8, "bond_A": 2.094, "bader_charge_e": 2.74}, "Zr": {"coordination": 5.7, "bond_A": 2.106, "bader_charge_e": 2.7}, "O": {"coordination": 2.9, "bond_A": 2.106, "bader_charge_e": -1.35}}, "mean_anion_shifts_from_fluorite_A": {"tetragonal_along_a": 0.479, "polar_along_c": -0.041, "antipolar_along_c": 0.302}, "mean_stress_in_the_plane_GPa": 2.9}, "gap_eV": {"r²SCAN+rVV10": 2.45, "HSE06": 4.1}}}, "across the cation planes": {"motion": "The threefold oxygens go on through a plane of cations, by the Pbcm structure. That moves charge the opposite way to the other two routes.", "barrier_meV_per_formula_unit": {"r²SCAN+rVV10": 160.2, "r²SCAN": 171.9, "PBEsol": 161.8, "LDA": 162.6, "HSE06": 190.7}, "polarisation_uC_per_cm2": {"r²SCAN+rVV10": 72.3, "r²SCAN": 74.1, "PBEsol": 72.1, "LDA": 71.6}, "steepest_slope_as_a_field_there_and_back_MV_per_cm": {"r²SCAN+rVV10": [15.5, 15.9], "r²SCAN": [16.2, 16.5], "PBEsol": [16.1, 16.3], "LDA": [16.9, 17.8]}, "reversed_state's_energy_meV_per_formula_unit": {"r²SCAN+rVV10": -6.4, "r²SCAN": -6.6, "PBEsol": -6.2, "LDA": -6.8}, "r²SCAN+rVV10": {"polarisation_normal_to_the_film_uC_per_cm2": 41.2, "anions'_mean_travel_against_the_cations_A": 0.768, "effective_charge_of_an_anion_over_that_travel_e": -2.04, "images": {"charge_switched_uC_per_cm2": [0.0, 8.6, 19.9, 34.8, 52.2, 71.2, 91.4, 109.5, 124.5, 135.9, 144.6], "energy_meV_per_formula_unit": [0.0, 9.6, 40.3, 89.8, 139.3, 159.7, 138.1, 87.2, 35.5, 3.2, -6.4], "largest_force_left_eV_per_A": 0.05}}, "top": {"r²SCAN+rVV10": {"a_b_c_A": [5.356, 5.047, 5.064], "angles_deg": [92.9, 91.6, 91.5], "volume_per_cation_site_A3": 34.16, "by_element": {"Ce": {"coordination": 6.4, "bond_A": 2.279, "bader_charge_e": 2.4}, "Hf": {"coordination": 6.1, "bond_A": 2.127, "bader_charge_e": 2.72}, "Zr": {"coordination": 6.0, "bond_A": 2.139, "bader_charge_e": 2.67}, "O": {"coordination": 3.0, "bond_A": 2.126, "bader_charge_e": -1.34}}, "mean_anion_shifts_from_fluorite_A": {"tetragonal_along_a": 0.361, "polar_along_c": 0.632, "antipolar_along_c": 0.631}, "mean_stress_in_the_plane_GPa": 7.7}, "gap_eV": {"r²SCAN+rVV10": 2.28, "HSE06": 3.81}}}}, "easiest_uniform_route": {"r²SCAN+rVV10": "by the tetragonal structure or with the layers changing roles (within 2 meV)", "note": "r²SCAN+rVV10 counts the second band with the layers changing roles. The other methods have only the first bands."}, "lowest_free_path_found": {"search": "PET-MAD relaxed 14 paths, towards 3 reversed states. The one that was kept, by its r²SCAN+rVV10 top, began as the route across the cation planes, taken by single rows of oxygen. It has 6 high summits in PET-MAD, of which r²SCAN+rVV10 refined 1. No path began from the second, lower band with the layers changing roles, which might have led to a lower one.", "barrier_meV_per_formula_unit": {"r²SCAN+rVV10": 24.3}, "r²SCAN+rVV10": {"barrier_eV_per_cell": 0.78, "barrier_over_the_lowest_uniform_one": 0.67, "rows_of_oxygen_at_the_top": {"under a fifth of the way": 0, "on their way": 4, "over four fifths of the way": 4}}, "top": {"r²SCAN+rVV10": {"a_b_c_A": [5.337, 5.064, 5.1], "angles_deg": [92.2, 91.4, 91.6], "volume_per_cation_site_A3": 34.4, "by_element": {"Ce": {"coordination": 6.6, "bond_A": 2.27, "bader_charge_e": 2.41}, "Hf": {"coordination": 6.7, "bond_A": 2.144, "bader_charge_e": 2.73}, "Zr": {"coordination": 6.6, "bond_A": 2.155, "bader_charge_e": 2.69}, "O": {"coordination": 3.4, "bond_A": 2.152, "bader_charge_e": -1.34}}, "mean_anion_shifts_from_fluorite_A": {"tetragonal_along_a": 0.318, "polar_along_c": 0.736, "antipolar_along_c": 0.733}, "mean_stress_in_the_plane_GPa": 5.5}, "gap_eV": {"r²SCAN+rVV10": 2.41, "HSE06": 3.97}}}, "changes": {"from": "Hf0.5Zr0.5O2 with Ce on 6.25% of the cation sites, as a (111) film at 0% biaxial strain", "the barrier to uniform reversal by the tetragonal structure, in meV per formula unit": {"r²SCAN+rVV10": -15.9, "r²SCAN": -17.8, "PBEsol": -14.6, "LDA": -11.4, "HSE06": -16.0, "methods_agree_on_the_sign": "yes"}, "the barrier to uniform reversal with the layers changing roles, in meV per formula unit": "Not compared, as the two cases' bands pass by different structures halfway.", "the barrier to uniform reversal across the cation planes, in meV per formula unit": {"r²SCAN+rVV10": 10.8, "r²SCAN": 10.5, "PBEsol": 9.0, "LDA": 10.7, "HSE06": 11.1, "methods_agree_on_the_sign": "yes"}, "the barrier on the lowest free path found, in meV per formula unit": {"r²SCAN+rVV10": -23.8, "methods_agree_on_the_sign": "yes among these, but there is no value in r²SCAN, PBEsol and LDA", "note": "The two paths lead to different reversed states, by different routes, which the methods can rank differently."}, "the polarisation that reverses by the tetragonal structure, in μC/cm²": {"r²SCAN+rVV10": -5.8, "r²SCAN": -6.2, "PBEsol": -5.6, "LDA": -5.1, "methods_agree_on_the_sign": "yes"}, "the polarisation that reverses across the cation planes, in μC/cm²": {"r²SCAN+rVV10": 3.8, "r²SCAN": 4.1, "PBEsol": 3.5, "LDA": 3.1, "methods_agree_on_the_sign": "yes"}}, "r²SCAN+rVV10_structure_at_the_top_by_the_tetragonal_structure": {"cell_A": [[10.547, -0.085, -0.141], [-0.204, 10.251, -0.141], [-0.204, -0.085, 10.244]], "fractional_positions": {"Ce": "0.0028 0.9991 0.0126; 0.2467 0.4984 0.2656", "Hf": "0.0043 0.0059 0.5082; 0.9947 0.2508 0.7605; 0.0021 0.5057 0.5119; 0.9939 0.7455 0.2617; 0.2556 0.2447 0.5098; 0.2548 0.7515 0.5112; 0.4910 0.2536 0.2687; 0.4918 0.2546 0.7690; 0.5108 0.5100 0.0126; 0.5112 0.5144 0.5114; 0.4938 0.7584 0.2703; 0.7370 0.9935 0.7590; 0.7577 0.2435 0.0007; 0.7576 0.2421 0.5039; 0.7584 0.7380 0.0015", "Zr": "0.9931 0.2518 0.2674; 0.0027 0.5030 0.0087; 0.0002 0.7482 0.7597; 0.2469 0.0000 0.2629; 0.2409 0.0038 0.7564; 0.2555 0.2443 0.0036; 0.2408 0.5022 0.7593; 0.2579 0.7427 0.0098; 0.5094 0.0090 0.0124; 0.5104 0.0135 0.5127; 0.4918 0.7521 0.7690; 0.7418 0.9989 0.2546; 0.7393 0.4948 0.2589; 0.7382 0.4968 0.7559; 0.7599 0.7464 0.5013", "O": "0.1567 0.1267 0.1331; 0.1030 0.1289 0.3802; 0.1517 0.1282 0.6273; 0.1101 0.1350 0.8731; 0.0824 0.3820 0.1524; 0.1465 0.3799 0.4173; 0.0789 0.3960 0.6616; 0.1618 0.3885 0.9094; 0.1450 0.6311 0.1296; 0.1029 0.6351 0.3884; 0.1520 0.6317 0.6323; 0.1033 0.6266 0.8801; 0.0940 0.8828 0.1669; 0.1640 0.8936 0.4167; 0.0832 0.8914 0.6550; 0.1604 0.8784 0.8998; 0.4065 0.1060 0.1499; 0.3569 0.1247 0.3935; 0.4021 0.1138 0.6444; 0.3563 0.1121 0.8931; 0.3379 0.3433 0.1625; 0.4038 0.3703 0.4112; 0.3267 0.3485 0.6700; 0.4133 0.3582 0.9162; 0.4073 0.6166 0.1434; 0.3642 0.6299 0.4020; 0.4025 0.6078 0.6491; 0.3557 0.6117 0.8962; 0.3353 0.8512 0.1671; 0.4092 0.8710 0.4103; 0.3328 0.8535 0.6672; 0.4121 0.8565 0.9170; 0.6537 0.1325 0.1319; 0.6059 0.1333 0.3848; 0.6568 0.1313 0.6343; 0.6041 0.1306 0.8833; 0.5804 0.3892 0.1582; 0.6535 0.3846 0.4051; 0.5770 0.3897 0.6564; 0.6574 0.3832 0.9011; 0.6560 0.6279 0.1306; 0.6066 0.6323 0.3820; 0.6536 0.6321 0.6314; 0.6055 0.6300 0.8845; 0.5857 0.8885 0.1581; 0.6582 0.8859 0.4017; 0.5809 0.8902 0.6591; 0.6584 0.8837 0.9051; 0.8945 0.1323 0.1352; 0.8544 0.1180 0.3839; 0.9060 0.1347 0.6239; 0.8522 0.1188 0.8762; 0.8342 0.3752 0.1387; 0.8998 0.3694 0.3939; 0.8342 0.3743 0.6410; 0.9074 0.3592 0.8964; 0.9011 0.6280 0.1283; 0.8567 0.6191 0.3810; 0.9017 0.6293 0.6288; 0.8543 0.6099 0.8840; 0.8400 0.8703 0.1410; 0.9098 0.8655 0.3931; 0.8361 0.8802 0.6368; 0.8971 0.8548 0.8863"}}, "notes_on_the_results": {"doubts": ["In LDA the band with the layers changing roles settled on another way than in r²SCAN+rVV10, so its top (32.3 meV per formula unit) isn't counted as this route's barrier.", "r²SCAN+rVV10 found no saddle near the free path's top, which was only relaxed across PET-MAD's path, and wasn't relaxed in other functionals.", "The free path's top lies at 1.78 eV a cell in PET-MAD and 0.77 in r²SCAN+rVV10, where an atom has moved 0.85 Å from the path. So the search is a poor guide here, and it wasn't tested that this saddle still joins the two states."]}, "run_times": ["tighter r²SCAN+rVV10 relaxations of the phases in our DFT code, 7 runs (96 atoms): 69 to 169 s each on 8 vCPUs (AMD EPYC, Intel Xeon).", "one route's r²SCAN+rVV10 relaxations and elastic bands in our DFT code, with starts and steps from PET-MAD, 5 runs (96 atoms): 485 to 1,742 s each on 8 vCPUs (AMD EPYC, Intel Xeon).", "a search for paths with PET-MAD, and its r²SCAN+rVV10 saddles in our DFT code, 2 runs (96 atoms): 997 to 2,062 s each on 16 vCPUs (Intel Xeon).", "r²SCAN+rVV10 single points in our DFT code, with a search for lower electronic states and Bader charges (96 atoms): 2,064 s on 8 vCPUs (AMD EPYC).", "the phases, bands and saddle relaxed again in r²SCAN, in our DFT code, with steps from PET-MAD (96 atoms): 3,575 s on 8 vCPUs (AMD EPYC).", "tighter r²SCAN relaxations of the phases in our DFT code (96 atoms): 668 s on 8 vCPUs (Intel Xeon).", "r²SCAN single points in our DFT code, with a search for lower electronic states (96 atoms): 3,822 s on 8 vCPUs (Intel Xeon).", "the phases, bands and saddle relaxed again in PBEsol, in our DFT code, with steps from PET-MAD (96 atoms): 2,116 s on 8 vCPUs (Intel Xeon).", "tighter PBEsol relaxations of the phases in our DFT code (96 atoms): 438 s on 8 vCPUs (Intel Xeon).", "PBEsol single points in our DFT code, with a search for lower electronic states (96 atoms): 1,536 s on 8 vCPUs (Intel Xeon).", "the phases, bands and saddle relaxed again in LDA, in our DFT code, with steps from PET-MAD (96 atoms): 2,236 s on 8 vCPUs (AMD EPYC).", "tighter LDA relaxations of the phases in our DFT code (96 atoms): 185 s on 8 vCPUs (AMD EPYC).", "LDA single points in our DFT code, with a search for lower electronic states (96 atoms): 709 s on 8 vCPUs (Intel Xeon).", "HSE06 single points in our DFT code, with a search for lower electronic states (96 atoms): 5,496 s on 16 vCPUs (Intel Xeon).", "r²SCAN+rVV10 single points in our DFT code, with a search for lower electronic states and Berry phases (96 atoms): 2,627 s on 8 vCPUs (Intel Xeon).", "r²SCAN single points in our DFT code, with a search for lower electronic states and Berry phases (96 atoms): 6,503 s on 8 vCPUs (Intel Xeon).", "PBEsol single points in our DFT code, with a search for lower electronic states and Berry phases (96 atoms): 1,262 s on 8 vCPUs (AMD EPYC).", "LDA single points in our DFT code, with a search for lower electronic states and Berry phases (96 atoms): 2,636 s on 8 vCPUs (Intel Xeon).", "r²SCAN+rVV10 single points in our DFT code, with a search for lower electronic states (96 atoms): 810 s on 8 vCPUs (Intel Xeon).", "HSE06 single points in our DFT code, with a search for lower electronic states (96 atoms): 109 s on one H100."]}